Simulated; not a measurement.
{"material": "amorphous Al₂O₃ on InAlAs₂", "family": "amorphous insulators on silicon, germanium and other cubic channels", "design": {"channel": "InAlAs2", "host": "Al", "guest": null, "share": 0.1, "nitrogen": 0}, "what": "band alignment of amorphous Al₂O₃ and InAlAs₂(001), as the mean of 10 stacks", "method": "A stack is periodic, with two abrupt interfaces on InAlAs₂(001), and has no native oxide, interlayer or hydrogen. No fixed charge is added. Both of the channel's faces end in Al and In. The insulator has just enough extra anions to take the electrons of the faces' cut bonds. The channel is an unstrained, ordered cell of eight atoms, and not a random alloy. The insulator was melted and quenched between the faces by the learned potential PET-MAD, with every mass set to 25 u, under restraints that keep the channel whole, its back bonds free of anions, the anions apart and the film unpolarised. Then r²SCAN relaxed it for up to about eight steps at one k-point, with the channel's inner planes held, and lined up the two sides by the potentials at their atoms. The insulator's edges are medians over 6 cells of the glass alone, which PET-MAD quenched and r²SCAN relaxed. They are from PBE0 with 1/ε∞ of exact exchange, in one snapshot of PET-MAD's zero-point and 300 K vibrations. The channel's edges are HSE06's at r²SCAN's lattice, with the valence edge raised as spin–orbit coupling raises r²SCAN's. The code is our DFT code, but for the channel's lattice and spin–orbit shift and the glass's ε∞, which are VASP's. VASP is version 6.6.1, in our patched build r9 for the channel, and our patched build r10 for the permittivity. Stacks and cells of the glass are tested by their structures, with limits of our own, and those that fail are left out of the means. A stack fails if no chain of bonds leads through its insulator, if it holds a molecule of N₂, or if it partly crystallised. A cell of the glass fails for either of the last two reasons, and also counts as partly crystallised if neighbouring cations' bond-order vectors q₆ overlap by over 0.5 on average. One with a bond between two anions is also run in r²SCAN on 2×2×2 k-points, and fails unless it has a gap of at least 0.5 eV there. Any that fail several tests are counted under only one. The method's own check against measurements was made without these tests. PET-MAD gives forces in two ways, as the gradient of its energy and by a quicker direct prediction, which needn't agree with it. The glass alone was quenched with the gradient. The stacks, and the glasses in the method's own check against measurements, were quenched with the direct forces. On average, the middles of the stacks' films are 93% as dense as the glass. The optical permittivity is from r²SCAN in VASP.", "check_against_measurements": {"summary": "This method failed its check, against internal photoemission from one group on 12 channels and photoemission from seven groups on silicon. Between channels, a change in the insulator's conduction edge over the channel's valence edge was 0.68 eV off (root mean square), where 0.5 was allowed and predicting no change gives 0.70. A change of insulator was 0.69 eV off for electrons, against 0.64, and 0.87 for holes, against 0.92. Without silica, both were about twice as far off as predicting no change. Against internal photoemission, the conduction edges of insulators other than silica lay 0.5 eV too low on silicon, on average, and 0.5 eV too high on germanium. Barriers for holes were 0.7 eV too high on average, and Al₂O₃'s and HfO₂'s on silicon 0.9 to 2.3 eV too high. Nine of the alloy channels weren't compared, SiGe among them. The channel's gap, which the barrier for electrons subtracts, is unchecked, as are the density, the permittivity and the bonds.", "properties": {}}, "caveats": ["The potential feels no long-range field, and it sets where the ions near the interface end up, and so the interface's dipole. Melting eight pairs again in r²SCAN moved their mean barriers by up to 0.7 eV, and the standard errors leave that out.", "A stack has a gap if r²SCAN gives it over 0.3 eV at its one k-point. The others are averaged in, and the mean is unsound if they are the majority.", "By our own rule, a cell is partly crystallised if its cations' strongest Bragg peak is over half a perfect crystal's. Glassy ones have 0.15 to 0.4 of it, and some lie between.", "The hybrid's gaps of these glasses can miss those of real films by about 2 eV either way. Silica's is 9.9 eV against a measured 8.9 (Afanas'ev and Stesmans, 2000)."], "against_photoemission": "In this design's mean, the insulator's conduction edge over the channel's valence edge is 0.40 eV below one group's measured value, and the barrier for holes is 1.37 eV above what follows from that group's gap of the insulator.", "percent_of_stacks_with_a_gap": 100.0, "channel_gap_ev": 1.361, "values": {"electron_barrier_ev": 1.892, "hole_barrier_ev": 3.765, "insulator_gap_ev": 7.017, "density_g_cm3": 3.015, "optical_permittivity": 2.713}, "standard_errors_of_sampling": {"electron_barrier_ev": 0.101, "hole_barrier_ev": 0.128, "insulator_gap_ev": 0.082, "density_g_cm3": 0.067, "optical_permittivity": 0.039}, "standard_deviation_between_stacks_ev": 0.317, "with_the_glass_edges_from": {"r2scan": {"electron_barrier_ev": 1.098, "hole_barrier_ev": 1.865}, "hse06": {"electron_barrier_ev": 1.308, "hole_barrier_ev": 2.721}, "dielectric_dependent_pbe0_at_rest": {"electron_barrier_ev": 2.039, "hole_barrier_ev": 3.955}}, "tests_of_the_structures": {"stacks": {"calculated": 10, "passed": 10}, "cells_of_the_glass": {"calculated": 6, "passed": 6}}, "definitions": "The barrier for holes is the channel's valence edge less the insulator's, and that for electrons is the insulator's conduction edge less the channel's. By our own rule, the glass's valence edge passes over one filled level for every 20 anions, which in oxides usually puts it 0.2 to 0.7 eV under the highest, and with nitrogen can put it further. Its conduction edge passes over up to as many empty levels that are spread over fewer than ten atoms.", "run_times": ["r²SCAN and HSE06 on the channel's crystal in our DFT code (8 atoms): 322 s on 16 vCPUs (Intel Xeon).", "melt and quench of the insulator on the channel with PET-MAD, 10 runs (270 atoms): 709 to 1,705 s each on 16 vCPUs (AMD EPYC, Intel Xeon).", "r²SCAN relaxation of the stack in our DFT code, 10 runs (270 atoms): 122 to 547 s each on 16 vCPUs (AMD EPYC, Intel Xeon).", "melt, quench and vibrations of the glass with PET-MAD, on its energy's gradient, 6 runs (125 atoms): 4,815 to 4,886 s each on 4 vCPUs (AMD EPYC).", "r²SCAN relaxation of the glass in our DFT code, 6 runs (125 atoms): 53 to 286 s each on 16 vCPUs (AMD EPYC).", "levels of the glass in our DFT code, once with HSE06 and twice with dielectric-dependent PBE0, 6 runs (125 atoms): 140 to 307 s each on 16 vCPUs (AMD EPYC, Intel Xeon)."]}